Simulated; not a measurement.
{"material": "amorphous La₀.₈Al₀.₂O₁.₅ on 4H-SiC", "family": "amorphous insulators on GaN and silicon carbide", "design": {"channel": "4H-SiC", "host": "La", "guest": "Al", "share": 0.2, "nitrogen": 0}, "what": "band alignment of amorphous La₀.₈Al₀.₂O₁.₅ on 4H-SiC(0001)", "method": "The line-up is the mean of 10 stacks in r²SCAN, and the insulator's edges are the median of 6 vibrating cells in dielectric-dependent PBE0. All were quenched with the learned potential PET-MAD. The channel's edges are HSE06's, with spin–orbit coupling. The code is our DFT code, but for the channel's lattice and spin–orbit shift and the permittivity, which are VASP's. The interfaces are abrupt, with no interlayer. A stack has a gap if r²SCAN gives it over 0.3 eV at its one k-point. The others are averaged in, and the barriers are unsound if they are the majority. The optical permittivity is from r²SCAN in VASP.", "check_against_measurements": {"summary": "Barriers for holes were compared with 18 photoemission values from three groups, mostly of simple oxides on GaN. A change of insulator within one group's values was 0.63 eV off, against 1.03 eV for predicting no change, but among the metal oxides alone it was hardly better than predicting no change. Barriers for electrons failed the same check (1.6 eV off, no better than no change), and oxynitrides, the interface's own dipole and the other properties are unchecked.", "properties": {"barrier for holes": {"bar": "missed, with an error in a change of 0.63 eV, where 0.5 was allowed and predicting no change gives 1.03", "least_change_taken_as_resolved": "0.65 eV"}}, "failed": {"barrier for electrons": "an error in a change of 1.63 eV, against a bar of 0.50 and 1.60 for predicting no change"}}, "known_limit": "Against 12 measured cases on GaN and SiC, ten of this method's conduction edges were within about 0.8 eV, as often high as low. MgO's was about 3 eV too low, and that of an oxide of Al and Ti 1.5 eV too high. So a change in the barrier for electrons between insulators was no better than predicting none.", "caveats": ["By our own rule, a cell is partly crystallised if its cations' strongest Bragg peak is over half a perfect crystal's. Glassy ones have 0.15 to 0.4 of it, and some lie between.", "The hybrid's gaps of these glasses can miss those of real films by about 2 eV either way. Silica's is 9.9 eV against a measured 8.9 (Afanas'ev and Stesmans, 2000), and MgO's barriers on GaN are 2.3 eV for holes and 0.1 for electrons, against a measured 1.2 and 2.8 (Supardan and colleagues, 2019)."], "percent_of_stacks_with_a_gap": 100.0, "channel_gap_ev": 3.137, "values": {"electron_barrier_ev": 0.526, "hole_barrier_ev": 1.825, "insulator_gap_ev": 5.488, "density_g_cm3": 5.614, "optical_permittivity": 3.909}, "standard_errors_of_sampling": {"electron_barrier_ev": 0.113, "hole_barrier_ev": 0.104, "insulator_gap_ev": 0.088, "density_g_cm3": 0.035, "optical_permittivity": 0.026}, "partly_crystallised_but_counted_with_the_rest": {"stacks": "3 of 10", "cells_of_the_glass": "0 of 6"}, "definitions": "The barrier for holes is the channel's valence edge less the insulator's, and that for electrons is the insulator's conduction edge less the channel's. By our own rule, the glass's valence edge passes over one filled level for every 20 anions, which in oxides usually puts it 0.2 to 0.7 eV under the highest, and with nitrogen can put it further. Its conduction edge passes over up to as many empty levels that are spread over fewer than ten atoms.", "run_times": ["r²SCAN and HSE06 on the channel's crystal in our DFT code (8 atoms): 8 s on 16 vCPUs (Intel Xeon).", "melt, quench and vibrations of the glass with PET-MAD, 6 runs (100 atoms): 1,351 to 2,062 s each on 4 vCPUs (AMD EPYC).", "r²SCAN relaxation of the glass in our DFT code, 6 runs (100 atoms): 191 to 629 s each on 16 vCPUs (AMD EPYC, Intel Xeon).", "levels of the glass in our DFT code, once with HSE06 and twice with dielectric-dependent PBE0, 6 runs (100 atoms): 270 to 634 s each on 16 vCPUs (AMD EPYC, Intel Xeon).", "melt and quench of the insulator on the channel with PET-MAD, 10 runs (270 atoms): 834 to 1,866 s each on 16 vCPUs (AMD EPYC, Intel Xeon).", "r²SCAN relaxation of the stack in our DFT code, 10 runs (366 atoms): 255 to 472 s each on 16 vCPUs (AMD EPYC, Intel Xeon)."]}